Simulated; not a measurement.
{"formula": "MnP4O11", "space_group": "P2_1/c", "property": "surface energy and band edges", "of": {"face": "(1 1 -1)", "termination": "2 O (out of PO2), with O (out of PO) at 0.17 Å, O (out of 3 O) at 0.59 Å, 2 O (out of 3 O) at 0.98 Å, P at 1.30 Å, P (out of PO) at 1.46 Å, P (out of PO2) at 1.61 Å and 2 O at 1.84 Å beneath it as cut"}, "method": {"name": "r²SCAN+U (U = 1.7 eV on Mn) on a slab", "program": "dft"}, "notes": ["The cut isn't flat, but goes round some atoms.", "The cut breaks 4.5 Mn–O (2.14 to 2.15 Å) and 1.1 P–O (1.63 Å) bonds per nm², for the two new faces together.", "With a U, the d or f electrons at a face may have several states, and no other was sought.", "The slab is bare and stoichiometric. A learned potential (PET-OMat) chose its cut and starting positions, from which r²SCAN+U relaxed it.", "The remaining notes are on the crystal's structure and ground state.", "In our tests on oxides of divalent Mn or Ni, the gap in r²SCAN with a U was mostly too narrow, by up to 1.8 eV.", "r²SCAN+U can choose the wrong magnetic order, or give one to a crystal that really has none."], "caution": "Some of these results are doubtful; see the notes after them.", "structure": {"cell": {"a": 5.497, "b": 22.481, "c": 7.554, "beta": 109.76}, "sites": [["Mn", "4e", 0.003, 0.1133, 0.3707], ["P", "4e", 0.312, 0.0721, 0.8178], ["P", "4e", 0.3346, 0.679, 0.5546], ["P", "4e", 0.4003, 0.6962, 0.9634], ["P", "4e", 0.4033, 0.0335, 0.2057], ["O", "4e", 0.0857, 0.0745, 0.6475], ["O", "4e", 0.1047, 0.656, 0.4088], ["O", "4e", 0.1927, 0.6835, 0.0402], ["O", "4e", 0.2253, 0.0427, 0.3106], ["O", "4e", 0.2384, 0.0458, 0.9841], ["O", "4e", 0.2717, 0.6956, 0.7348], ["O", "4e", 0.3432, 0.5629, 0.2504], ["O", "4e", 0.3545, 0.1633, 0.4829], ["O", "4e", 0.4236, 0.1362, 0.8844], ["O", "4e", 0.4439, 0.5383, 0.6943], ["O", "4e", 0.4706, 0.7335, 0.4979]], "relaxed_in": "r²SCAN+U (U = 1.7 eV on Mn)", "starting_structure": "a calculated one from the Materials Project", "slab": {"atoms": 192, "thickness_A": 14.9, "surface_cell": {"a": 7.69, "b": 23.14, "gamma": 95.2}}}, "values": {"surface_energy_J_per_m2": null, "ionisation_energy_eV": null, "electron_affinity_eV": null}, "ground_state": {"method": "r²SCAN+U", "program": "dft", "energy_above_hull_meV_per_atom": 0, "magnetic_order": "ferromagnetic", "kind_of_order_is_decided_in_this_method": false}, "notes_on_the_results": {"notes": ["More than 3.5 Å below the face, neighbouring atoms move 0.6 Å against each other as the slab relaxes, so it may no longer be a piece of this crystal. So its figures are unreliable, and none is given as a value.", "The remaining notes are on the crystal's structure and ground state.", "The magnetic order is undecided, since the lowest states are too close to rank with confidence.", "The gap depends on the order: in r²SCAN+U and on the same k-points, another state, with opposed spins and no net moment, has a gap that is 0.10 eV wider."], "on_the_method": {"known_error": "None applies, since it gives no value."}}, "run_times": {"this_property": ["The learned potential PET-OMat, first guess at the structure, which DFT may not use (64 atoms): 21 s on 4 vCPUs (AMD EPYC).", "The learned potential PET-OMat, screening and relaxations of candidate slabs, 5 runs: from 13 s (at most 96 atoms) to 25 min (at most 200 atoms, 12 faces) on 16 vCPUs, summing to 43 min.", "r²SCAN+U relaxation in a fixed cell, 4 runs (spin-polarised, cell with vacuum): from 2.1 min (64 atoms, 9 k-points, 9 steps) to 10 min (128 atoms, 9 k-points, 17 steps) on 16 vCPUs (AMD EPYC), summing to 25 min.", "r²SCAN+U single point, 8 runs (spin-polarised): from 13 s (64 atoms, 15 k-points) to 5.4 min (128 atoms, 12 k-points, cell with vacuum) on 16 vCPUs (AMD EPYC), summing to 14 min.", "r²SCAN+U single point with band energies, 3 runs (spin-polarised): from 20 s (64 atoms, 10 k-points, bands at 1 k-point) to 8.4 min (128 atoms, 12 k-points, bands at 29 k-points, cell with vacuum) on 16 vCPUs (AMD EPYC), summing to 9.0 min.", "HSE06 single point with band energies (64 atoms, 10 k-points, bands at 1 k-point, spin-polarised): 67 s on 32 vCPUs (AMD EPYC).", "Together these used 25 vCPU-hours.", "These runs were for 3 cuts of its faces together."]}}